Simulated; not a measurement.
{"property": "hyperfine couplings of a paramagnetic defect, as ESR and ENDOR would see them", "host": "zinc-blende GaP", "formula": "GaP", "defect": "Mg on a site of Ga next to a vacancy of P", "symbol": "Mg_Ga–v_P", "charge": -1, "spin_S": "1/2", "method": "Every coupling is calculated by DFT, and not measured, in the plane-wave PAW program VASP 6.6.1 (a patched build), with the tensors as in Szász, Hornos, Marsman and Gali (Phys. Rev. B 88, 075202). Each is under its method's name: the screened hybrid HSE06; DD-PBE0, an unscreened hybrid with a share of 1/ε∞ = 0.107 of exact exchange (with ε∞ from r²SCAN in our DFT code); the meta-GGA r²SCAN; or the GGA PBEsol. With less exact exchange a trapped carrier tends to spread further. The cell has 216 sites, on r²SCAN's lattice from our DFT code, with one mean-value k-point, a cutoff of 405 eV and the PAW files Ga_GW, Mg_pv and P_GW. The starting structure and the spin came from an earlier search over sites, shapes and spins, in r²SCAN and HSE06 in our DFT code. HSE06 relaxed it at that spin, aiming at forces under 0.05 eV/Å. Each method was then made self-consistent at that one structure and spin, from HSE06's orbitals. To show the one k-point's error, which is probably smaller in the hybrids, PBEsol was also run on a 2×2×2 Monkhorst–Pack mesh. It leaves out the frozen core's polarisation at Ga, Mg and P. No quadrupole coupling is given for Ga, as the field gradient there depends too much on the PAW file or on spin–orbit coupling. The calculation is scalar-relativistic, with no spin–orbit coupling, and so has no g shift and no orbital term. It has no vibrations either. Nuclear spins, moments and abundances are from EasySpin's table, after Stone (IAEA INDC(NDS)-0658 and 0650).", "lab_check": "For nuclei other than transition-metal guests' own, the method passed its check against 73 measured couplings of 45 centres: HSE06's median error in a coupling's size was 7%, with 65 within 30%. DD-PBE0's was 7%, r²SCAN's 10% and PBEsol's 19%. HSE06's median error in 16 measured quadrupole couplings' sizes was 8%, and 58 of 71 centres had the point group of their source's model. Signs weren't checked, and many of the measured values were read from abstracts or from others' tables. Another 8 measured centres have no finished calculation.", "known_error": "In tests in HSE06 on a few centres, the largest coupling of the atom with the most spin changed by up to 7% in a cell twice as large (5 centres, in SiC, AlN, Si₃N₄ and HfO₂), by up to 3% with a higher cutoff and finer grids (9 centres), and by under 1% when relaxed further (10). In the first two of those tests, weaker couplings changed by up to 11% and 6%. All of those were at the Γ point. For five more centres in smaller cells of InGaZnO₄, In₂O₃ and ZnO, three of them at a mean-value point, the higher cutoff and finer grids changed none by over 4%. In narrower gaps the spin reaches further, and the errors are larger: for Se⁺ in Si, in PBEsol, 512 sites on a mesh changed the nearest Si's coupling by about 20%, and a weaker one by over a factor of two. Each PAW file was tested on a few small radicals or free ions, against all-electron X2C in PySCF in the same functional, with the coupling's operator by our own code. Each isotope below has VASP's error in a for the worst test with s-like spin, and for the worst with pure p or d spin, whose a comes from polarisation alone, where there was such a test. Those errors are percentages of the all-electron HSE06 value, and a positive one lies on the side away from zero. With p or d spin, much of r²SCAN's and PBEsol's difference from HSE06 in a is this error in the core's treatment, so b and the atoms' spins compare the functionals more fairly. The field gradients weren't tested in that way. Quadrupole couplings of B, Zn, Ga, Ge and In may be somewhat off. Searching 61 defects again, with three times the random moves, found a lower state at 7 of their 183 stable charges (4%).", "definitions": "Couplings are for H = S·A·I, with the state's whole spin S, and include the sign of the isotope's magnetic moment. The isotropic part a is the contact term. The axial part b is half of the dipolar principal value of largest size, so an axial tensor has a + 2b along its axis and a − b across it. At g = 2, 28.0 MHz splits a line by 1 mT. Vzz is the electric field gradient's principal value of largest size, and η is |Vxx − Vyy|/|Vzz|. In the methods other than HSE06, b and Vzz are from the principal values whose axes lie nearest to HSE06's. An atom's spin is the net spin, in electrons, of all the space that is nearer to it than to any other atom, so a vacancy's is shared among its neighbours. The parts by angular momentum are those within its PAW sphere, which misses much of a diffuse orbital and can take in some of a neighbour's. Places are in Å from the defect's middle. They and the axes are in the Cartesian frame of the primitive cell below. A small v is a vacancy.", "structure_in_HSE06": {"in_words": "One Mg lies 0.50 Å from a 4-fold site of Ga, with 3 P at 2.52 to 2.55 Å. A 4-fold site of P is empty, 1.86 Å from the Mg.", "atoms_as_element_x_y_z_spin": ["Mg 0.55 0.53 -0.53 0.05", "Ga -1.90 0.63 1.63 0.06", "Ga -1.90 -1.63 -0.63 0.06", "Ga 0.80 -1.78 1.78 0.37", "P 2.15 -0.56 -2.15 0.01", "P 2.15 2.15 0.56 0.01", "P -0.57 2.15 -2.15 0.00"]}, "spin_on_all_atoms_by_element": {"HSE06": {"Ga": 0.62, "Mg": 0.05, "P": 0.33}, "DD-PBE0": {"Ga": 0.61, "Mg": 0.05, "P": 0.35}, "r²SCAN": {"Ga": 0.61, "Mg": 0.04, "P": 0.35}, "PBEsol": {"Ga": 0.59, "Mg": 0.05, "P": 0.36}, "PBEsol on the mesh": {"Ga": 0.58, "Mg": 0.05, "P": 0.38}}, "isotopes": {"²⁵Mg": {"I": "5/2", "γ/2π_MHz/T": -2.608, "Q_barn": 0.199, "natural_abundance_percent": 10.0, "tests_on_radicals": {"with s-like spin": {"all_electron_a_in_HSE06_MHz": -177, "VASP's_error_percent": {"HSE06": 0, "r²SCAN": -6, "PBEsol": 0}}, "VASP's_error_in_b_in_HSE06_percent": 1}}, "⁶⁹Ga": {"I": "3/2", "γ/2π_MHz/T": 10.248, "Q_barn": 0.171, "natural_abundance_percent": 60.108, "tests_on_radicals": {"with s-like spin": {"all_electron_a_in_HSE06_MHz": 1783, "VASP's_error_percent": {"HSE06": 1, "r²SCAN": -4, "PBEsol": 1}}, "with pure p spin": {"all_electron_a_in_HSE06_MHz": -310, "VASP's_error_percent": {"HSE06": 6, "r²SCAN": 39, "PBEsol": 2}}, "VASP's_error_in_b_in_HSE06_percent": 3}}, "³¹P": {"I": "1/2", "γ/2π_MHz/T": 17.251, "natural_abundance_percent": 100.0, "tests_on_radicals": {"with s-like spin": {"all_electron_a_in_HSE06_MHz": 1159, "VASP's_error_percent": {"HSE06": 2, "r²SCAN": -4, "PBEsol": 3}}, "with pure p spin": {"all_electron_a_in_HSE06_MHz": 131, "VASP's_error_percent": {"HSE06": 14, "r²SCAN": -21, "PBEsol": 31}}, "VASP's_error_in_b_in_HSE06_percent": -1}}}, "about_the_shells": "No symmetry was imposed on the runs. The approximate point group has those of the crystal's operations that keep the nearby atoms within 0.07 Å (0.2 Å in a flexible network, if its bonds match), and the main spins and their couplings within 15%, in HSE06 or on a mesh if one was run. Spins and tensors are averaged over it, since the supercell and its k-point often have less symmetry than the defect. Where they split like nuclei by more than that, the group found is too low. A shell is the nuclei of one element that lie about as far from the defect's middle and whose principal values match within about 5% of the largest, by symmetry or by chance. Its values are their mean, and its place, neighbours and axis are those of one of them. Only the defect's own atoms, those with the most spin and the most strongly coupled are given, and none that lies nearly as close to the defect's image in the next cell. The values are for one frozen structure, whose spin can be gathered on fewer atoms than ESR finds. A real centre that hops or tunnels between like distortions shows their average, and one on another of the host's sites may differ.", "approximate_point_group": "Cs", "shells": [{"nucleus": "²⁵Mg", "count": 1, "role": "the defect's own", "place_Å": "0.55 0.53 -0.53", "from_the_nearest_atom_with_the_most_spin_Å": 3.28, "neighbours": "3 P at 2.52 to 2.55 Å", "spin_on_each_atom": {"HSE06": 0.047, "DD-PBE0": 0.047, "r²SCAN": 0.039, "PBEsol": 0.046, "PBEsol on the mesh": 0.048}, "spin_in_its_sphere_in_HSE06": {"s": -0.001, "p": 0.001, "d": 0.002}, "isotropic_a_MHz": {"HSE06": 1.92, "DD-PBE0": 1.08, "r²SCAN": 2.15, "PBEsol": -0.19, "PBEsol on the mesh": -1.2}, "axial_b_MHz": {"HSE06": -0.51, "DD-PBE0": -0.48, "r²SCAN": -0.51, "PBEsol": -0.41, "PBEsol on the mesh": -0.41}, "principal_values_in_HSE06_MHz": [2.5, 2.36, 0.9], "axis_of_b_in_HSE06": "0.34 -0.66 0.66", "quadrupole_coupling_eQVzz/h_MHz": {"HSE06": 5.26, "DD-PBE0": 5.21, "r²SCAN": 5.27, "PBEsol": 5.1, "PBEsol on the mesh": 5.06}, "η_in_HSE06": 0.0}, {"nucleus": "⁶⁹Ga", "count": 1, "role": "the one with the most spin in HSE06", "place_Å": "0.80 -1.78 1.78", "neighbours": "3 P at 2.38 to 2.41 Å", "spin_on_each_atom": {"HSE06": 0.374, "DD-PBE0": 0.348, "r²SCAN": 0.368, "PBEsol": 0.318, "PBEsol on the mesh": 0.305}, "spin_in_its_sphere_in_HSE06": {"s": 0.117, "p": 0.179, "d": 0.001}, "isotropic_a_MHz": {"HSE06": 1835, "DD-PBE0": 1732, "r²SCAN": 1762, "PBEsol": 1606, "PBEsol on the mesh": 1504}, "axial_b_MHz": {"HSE06": 72.6, "DD-PBE0": 67.2, "r²SCAN": 73.7, "PBEsol": 59.5, "PBEsol on the mesh": 57.9}, "principal_values_in_HSE06_MHz": [1981, 1765, 1760], "axis_of_b_in_HSE06": "0.52 -0.60 0.60"}, {"nucleus": "⁶⁹Ga", "count": 2, "place_Å": "-1.90 0.63 1.63", "from_the_nearest_atom_with_the_most_spin_Å": 3.62, "neighbours": "3 P at 2.38 to 2.46 Å", "spin_on_each_atom": {"HSE06": 0.064, "DD-PBE0": 0.062, "r²SCAN": 0.061, "PBEsol": 0.061, "PBEsol on the mesh": 0.066}, "spin_in_its_sphere_in_HSE06": {"s": 0.022, "p": 0.02, "d": 0.006}, "isotropic_a_MHz": {"HSE06": 348, "DD-PBE0": 343, "r²SCAN": 358, "PBEsol": 325, "PBEsol on the mesh": 382}, "axial_b_MHz": {"HSE06": 11.0, "DD-PBE0": 10.2, "r²SCAN": 11.8, "PBEsol": 8.89, "PBEsol on the mesh": 9.5}, "principal_values_in_HSE06_MHz": [370, 340, 334], "axis_of_b_in_HSE06": "-0.18 0.54 0.82"}, {"nucleus": "³¹P", "count": 2, "place_Å": "2.20 -0.53 3.25", "from_the_nearest_atom_with_the_most_spin_Å": 2.38, "neighbours": "4 Ga at 2.35 to 2.38 Å", "spin_on_each_atom": {"HSE06": 0.066, "DD-PBE0": 0.066, "r²SCAN": 0.067, "PBEsol": 0.064, "PBEsol on the mesh": 0.064}, "spin_in_its_sphere_in_HSE06": {"s": 0.007, "p": 0.028, "d": 0.003}, "isotropic_a_MHz": {"HSE06": 135, "DD-PBE0": 130, "r²SCAN": 144, "PBEsol": 126, "PBEsol on the mesh": 120}, "axial_b_MHz": {"HSE06": 18.9, "DD-PBE0": 18.9, "r²SCAN": 19.0, "PBEsol": 17.7, "PBEsol on the mesh": 18.1}, "principal_values_in_HSE06_MHz": [173, 118, 115], "axis_of_b_in_HSE06": "0.64 0.38 0.66"}, {"nucleus": "⁶⁹Ga", "count": 2, "place_Å": "3.54 -4.62 1.89", "from_the_nearest_atom_with_the_most_spin_Å": 3.95, "neighbours": "4 P at 2.35 to 2.36 Å", "spin_on_each_atom": {"HSE06": 0.025, "DD-PBE0": 0.025, "r²SCAN": 0.024, "PBEsol": 0.025, "PBEsol on the mesh": 0.024}, "spin_in_its_sphere_in_HSE06": {"s": 0.008, "p": 0.012, "d": 0.004}, "isotropic_a_MHz": {"HSE06": 118, "DD-PBE0": 123, "r²SCAN": 119, "PBEsol": 129, "PBEsol on the mesh": 109}, "axial_b_MHz": {"HSE06": 6.18, "DD-PBE0": 5.98, "r²SCAN": 6.41, "PBEsol": 5.63, "PBEsol on the mesh": 5.71}, "principal_values_in_HSE06_MHz": [130, 113, 111], "axis_of_b_in_HSE06": "0.43 -0.42 0.80"}, {"nucleus": "³¹P", "count": 2, "place_Å": "-3.29 -0.50 -2.19", "from_the_nearest_atom_with_the_most_spin_Å": 5.85, "neighbours": "4 Ga at 2.35 to 2.38 Å", "spin_on_each_atom": {"HSE06": 0.034, "DD-PBE0": 0.034, "r²SCAN": 0.036, "PBEsol": 0.034, "PBEsol on the mesh": 0.036}, "spin_in_its_sphere_in_HSE06": {"s": 0.005, "p": 0.016, "d": 0.001}, "isotropic_a_MHz": {"HSE06": 98.9, "DD-PBE0": 97.6, "r²SCAN": 106, "PBEsol": 100, "PBEsol on the mesh": 88.7}, "axial_b_MHz": {"HSE06": 10.6, "DD-PBE0": 10.4, "r²SCAN": 10.8, "PBEsol": 9.98, "PBEsol on the mesh": 11.5}, "principal_values_in_HSE06_MHz": [120, 89.4, 87.3], "axis_of_b_in_HSE06": "0.59 -0.52 0.62"}, {"nucleus": "⁶⁹Ga", "count": 1, "place_Å": "0.81 -4.59 4.59", "from_the_nearest_atom_with_the_most_spin_Å": 3.98, "neighbours": "4 P at 2.36 to 2.37 Å", "spin_on_each_atom": {"HSE06": 0.015, "DD-PBE0": 0.016, "r²SCAN": 0.015, "PBEsol": 0.017, "PBEsol on the mesh": 0.015}, "spin_in_its_sphere_in_HSE06": {"s": 0.005, "p": 0.007, "d": 0.002}, "isotropic_a_MHz": {"PBEsol": 92.1, "PBEsol on the mesh": 69.6}, "axial_b_MHz": {"HSE06": 3.78, "DD-PBE0": 3.71, "r²SCAN": 4.01, "PBEsol": 3.58, "PBEsol on the mesh": 3.37}, "principal_values_in_HSE06_MHz": [86.3, 75.5, 74.4], "axis_of_b_in_HSE06": "0.78 -0.44 0.44"}, {"nucleus": "³¹P", "count": 1, "place_Å": "-0.51 -3.20 3.20", "from_the_nearest_atom_with_the_most_spin_Å": 2.41, "neighbours": "4 Ga at 2.36 to 2.41 Å", "spin_on_each_atom": {"HSE06": 0.029, "DD-PBE0": 0.031, "r²SCAN": 0.03, "PBEsol": 0.031, "PBEsol on the mesh": 0.028}, "spin_in_its_sphere_in_HSE06": {"s": 0.003, "p": 0.01, "d": 0.002}, "isotropic_a_MHz": {"HSE06": 59.2, "DD-PBE0": 60.9, "r²SCAN": 63.8, "PBEsol": 63.6, "PBEsol on the mesh": 51.5}, "axial_b_MHz": {"HSE06": 7.42, "DD-PBE0": 7.65, "r²SCAN": 7.31, "PBEsol": 7.32, "PBEsol on the mesh": 7.02}, "principal_values_in_HSE06_MHz": [74.0, 52.8, 50.7], "axis_of_b_in_HSE06": "-0.25 -0.69 0.69"}], "agreement_between_methods": {"about": "Each is against HSE06. The overlap is 1 − Σ|s − s′|/Σ(|s| + |s′|) over all atoms, and is 1 where their spins are the same. The counts and the mean are over the shells above that have a principal value of 5 MHz or more in HSE06, and the mean is of the changes' sizes, in the principal value whose axis lies nearest to that of HSE06's largest.", "DD-PBE0": {"overlap_of_the_atoms'_spins": 0.97, "shells_with_the_same_sign_of_a": "7 of 7", "same_strongest_shell": true, "mean_change_in_the_largest_principal_value_percent": 4}, "r²SCAN": {"overlap_of_the_atoms'_spins": 0.98, "shells_with_the_same_sign_of_a": "7 of 7", "same_strongest_shell": true, "mean_change_in_the_largest_principal_value_percent": 4}, "PBEsol": {"overlap_of_the_atoms'_spins": 0.93, "shells_with_the_same_sign_of_a": "7 of 7", "same_strongest_shell": true, "mean_change_in_the_largest_principal_value_percent": 8}}, "host_crystal": {"space_group": "F-43m", "primitive_cell_Å": ["2.7260 -2.7260 0.0000", "-2.7260 0.0000 -2.7260", "2.7260 2.7260 0.0000"], "supercell_matrix": [[-3, -6, -3], [-3, 0, 3], [-3, 0, -3]], "nearest_image_Å": 16.4}, "run_times": ["a rough start in PBEsol or PBEsol+U, an HSE06 relaxation, and the couplings in HSE06 and then in the three other methods, and in PBEsol on a mesh, in VASP (215 atoms): 11,372 s on 32 vCPUs (AMD EPYC)."]}